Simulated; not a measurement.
{"formula": "Fr2EuAgBr6", "space_group": "Fm-3m", "property": "relaxed structure and formation energy", "method": {"name": "r²SCAN+rVV10", "program": "dft", "known_error": "On compounds with a large volume per atom in our tests, it missed measured formation enthalpies by 0.06 eV per atom and volumes by 1.7% on average."}, "notes": ["DFT took every step of the relaxation. No distortion of lower symmetry was looked for, except any that an order of spins or orbitals brings, so the crystal may be unstable against one.", "The values with spin–orbit coupling rest on a further run, with no atom moved and the spins started along c. All the others leave it out.", "The hull is built from a list of measured and predicted phases of these elements, in the same method. Most of those were relaxed by a learned potential and then loosely by DFT, which in a few left the potential's cell as it was.", "Our list of phases has no other structure of this formula, so none was compared.", "Nearly all the compounds of Fr from which the hull is built are copies of like elements' compounds, so a missing competing phase is likelier than usual.", "r²SCAN can make the volume of a compound of divalent Eu 5% too small. It also binds trivalent Eu too weakly, by about 0.6 eV for each Eu atom beyond its usual error, in our test against measurement.", "Francium has no stable isotope, so this crystal is radioactive."], "caution": "Some of these results are doubtful; see the notes after them.", "structure": {"cell": {"a": 11.256}, "sites": [["Fr", "8c", 0.25, 0.25, 0.25], ["Ag", "4a", 0, 0, 0], ["Eu", "4b", 0.5, 0.5, 0.5], ["Br", "24e", 0.2469, 0, 0]], "relaxed_in": "r²SCAN+rVV10", "before_relaxation": {"source": "a guess, made by putting other elements into another crystal's structure, with its cell estimated from like compounds, by learned potentials and a fit to DFT's volumes", "space_group": "Fm-3m", "cell": {"a": 11.449}, "sites": [["Fr", "8c", 0.25, 0.25, 0.25], ["Ag", "4a", 0, 0, 0], ["Eu", "4b", 0.5, 0.5, 0.5], ["Br", "24e", 0.2469, 0, 0]]}}, "values": {"formation_energy_eV_per_atom": -1.685, "energy_above_hull_meV_per_atom": 0, "band_gap_eV": 0.0, "states_at_fermi_level_per_eV_per_atom": 0.41, "unenhanced_sommerfeld_coefficient_mJ_per_K2_per_mol_of_atoms": 0.96, "density_g_per_cm3": 5.52, "volume_Å3_per_atom": 35.65, "magnetic_order": "ferromagnetic", "kind_of_order_is_decided_in_this_method": true, "net_moment_μB_per_formula_unit": 6.0, "formation_energy_with_spin_orbit_eV_per_atom": -1.687, "band_gap_with_spin_orbit_eV": 0.0, "states_at_fermi_level_with_spin_orbit_per_eV_per_atom": 0.42, "dimensions_of_bonding": 3, "is_polar": false, "nearest_neighbours_Å": {"Ag–Br": 2.78, "Eu–Br": 2.85, "Fr–Br": 3.98}, "neighbours": {"Fr": "12 Br at 3.98 Å [FrBr₁₂ cuboctahedron]", "Ag": "6 Br at 2.78 Å [AgBr₆ octahedron]", "Eu": "6 Br at 2.85 Å [EuBr₆ octahedron]", "Br": "1 Ag at 2.78 Å, 1 Eu at 2.85 Å and 4 Fr at 3.98 Å"}, "lowest_mixture_of_other_formulas": [{"formula": "Fr3EuBr6", "space_group": "P2_1/c", "share_of_atoms": 0.333, "formation_energy_eV_per_atom": -1.974, "structure_is_by_analogy": true}, {"formula": "FrAgBr2", "space_group": "Cmcm", "share_of_atoms": 0.267, "formation_energy_eV_per_atom": -1.225, "structure_is_by_analogy": true}, {"formula": "Eu2Br5", "space_group": "P2_1/m", "share_of_atoms": 0.233, "formation_energy_eV_per_atom": -2.128, "structure_is_by_analogy": true}, {"formula": "FrAgBr3", "space_group": "I4/mmm", "share_of_atoms": 0.167, "formation_energy_eV_per_atom": -1.079, "structure_is_by_analogy": true}], "energy_above_that_mixture_meV_per_atom": -24}, "notes_on_the_results": {"notes": ["The states at the Fermi level are averaged over about 0.1 eV. Its bands overlap so little that this average may be what gives it most of them, so they and the Sommerfeld coefficient are only rough.", "Through its 6 Br, Ag shares corners with 6 Eu. Through its 6 Br, Eu shares corners with 6 Ag. That count leaves out Fr.", "The formation energy is relative to bcc Fr (a calculated form, as the solid has never been made), fcc Ag, distorted bcc Eu (antiferromagnetic in r²SCAN+rVV10) and solid Br₂.", "The relaxed crystal is itself among the listed phases, one built by analogy with a form of Cs₂AgNdBr₆.", "Its Eu has a moment of about 6 μB, which marks it as trivalent, or nearly so. The real trivalent ion has no moment in its ground state, since its orbital moment, which is left out here, cancels its spin. r²SCAN+rVV10 also puts its one empty majority-spin 4f level at or just above the Fermi level, which closes any real gap or makes it far too narrow.", "A distortion to a lower symmetry strains the crystal by up to 0.6% and shifts atoms by up to 0.02 Å, which is averaged out in the structure that is given.", "It has no gap, as the valence and conduction bands overlap, by at least 0.15 eV. r²SCAN puts europium's filled 4f states too high, which often closes a gap, and then makes its magnetic order unreliable. In that functional the crystal's electrons nearly fill whole bands, so the real one may well be a semiconductor.", "r²SCAN+rVV10 can choose the wrong magnetic order in a metal."]}, "run_times": {"relaxation_and_ground_state": ["r²SCAN+rVV10 single point, 7 runs (10 atoms, spin-polarised): from 53 s (3×3×3 k-mesh) to 85 s (4×4×4 k-mesh, light settings) on 4 vCPUs (Intel Xeon), summing to 8.1 min.", "r²SCAN+rVV10 single point, 7 runs (spin-polarised): from 35 s (20 atoms, 32 k-points, light settings) to 5.8 min (20 atoms, 147 k-points) on 16 vCPUs, summing to 15 min.", "r²SCAN+rVV10 single point (40 atoms, 80 k-points, spin-polarised): 42 min on 32 vCPUs (AMD EPYC).", "r²SCAN+rVV10 relaxation, 8 runs (spin-polarised): from 46 s (10 atoms, 7×7×7 k-mesh, 2 steps) to 14 min (40 atoms, 80 k-points, 2 steps) on 16 vCPUs, summing to 32 min.", "r²SCAN+rVV10 relaxation, 3 runs (spin-polarised): from 2.6 min (20 atoms, 150 k-points, 2 steps) to 3.5 h (40 atoms, 36 k-points, 10 steps) on 32 vCPUs, summing to 4.0 h.", "r²SCAN+rVV10 relaxation, with its SCF unconverged (40 atoms, 36 k-points, spin-polarised): 11 min on 16 vCPUs (AMD EPYC).", "r²SCAN+rVV10 single point with band energies, 3 runs (10 atoms, 7×7×7 k-mesh, spin-polarised): from 60 s (bands at 19 k-points) to 78 s (bands at 46 k-points) on 16 vCPUs (Intel Xeon), summing to 3.5 min.", "r²SCAN+rVV10 single point with density of states (10 atoms, 4×4×4 k-mesh, 8×8×8 k-mesh for the density of states, spin-polarised): 32 s on 16 vCPUs (AMD EPYC).", "r²SCAN+rVV10+SOC single point with density of states (10 atoms, 4×4×4 k-mesh, 8×8×8 k-mesh for the density of states): 14 min on 16 vCPUs (Intel Xeon).", "Together these used 172 vCPU-hours."]}}